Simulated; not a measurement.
{"formula": "Hg2PCl2", "space_group": "C2/m", "property": "dielectric response", "method": {"name": "r²SCAN perturbation theory for the field, and r²SCAN+rVV10 finite displacements for the vibrations, at 0 K", "program": "dft", "known_error": "In our tests against measurements, in r²SCAN, electronic permittivities of main-group and closed-shell compounds were typically 4% too high (65 crystals), and static ones from 20 to 40 were 16% off (20, mostly measured at room temperature)."}, "notes": ["The indices and the reflectance, at normal incidence, hold well below the gap and above the vibrations, and the polarisability is by Clausius and Mossotti's relation. A single permittivity is a mean over directions, and the single index and the reflectance follow from the mean electronic permittivity. The principal indices are listed lowest first, and the birefringence is their spread.", "Tensors have x along a and y in the plane of a and b, and a Born tensor is that of the atom at its site's listed position, with a row for each direction of the field. An element's sites are numbered in the structure's order.", "The listed frequencies are harmonic, at Γ and transverse, with each degenerate set given once. Stability away from Γ wasn't calculated.", "The values leave out spin–orbit coupling.", "The remaining notes are on the crystal's structure and ground state.", "The gap in r²SCAN+rVV10 is typically 20 to 30% too narrow, by our tests."], "values": {"static_permittivity": 22.8, "electronic_permittivity": 6.32, "ionic_permittivity": 16.5, "refractive_index": 2.51, "principal_refractive_indices": [2.434, 2.534, 2.571], "birefringence": 0.137, "reflectance_below_the_gap": 0.186, "electronic_polarisability_Å3_per_formula_unit": 18.0, "static_permittivity_tensor": [[30.0, 0, 1.0], [0, 20.4, 0], [1.0, 0, 18.0]], "electronic_permittivity_tensor": [[6.16, 0, -0.33], [0, 6.42, 0], [-0.33, 0, 6.37]], "born_charges_e": [{"site": "Hg1", "mean": 1.62, "tensor": [[1.38, 0.4, -0.23], [0.32, 2.11, -0.18], [-0.22, -0.1, 1.36]]}, {"site": "Hg2", "mean": 2.28, "tensor": [[2.4, 0, -0.07], [0, 1.91, 0], [-0.22, 0, 2.53]]}, {"site": "P", "mean": -0.39, "tensor": [[-0.1, 0, 0.36], [0, -0.94, 0], [0.3, 0, -0.13]]}, {"site": "Cl1", "mean": -1.87, "tensor": [[-2.21, 0, 0.1], [0, -1.82, 0], [0.1, 0, -1.58]]}, {"site": "Cl2", "mean": -1.64, "tensor": [[-1.48, 0, -0.16], [0, -1.25, 0], [0.04, 0, -2.19]]}], "infrared_active_frequencies_cm-1": [29, 30, 47, 49, 58, 73, 75, 97, 105, 152, 168, 247, 262, 357, 359], "permittivity_that_each_adds": [0.01, 2.83, 4.0, 0.11, 1.46, 2.89, 2.98, 1.22, 0.35, 0.13, 0.11, 0.12, 0.18, 0.04, 0.02], "other_optical_frequencies_cm-1": [34, 37, 45, 91, 94, 100, 168, 189, 308, 376, 382, 477], "highest_polar_longitudinal_frequency_cm-1": 361}, "structure": {"cell": {"a": 8.66, "b": 7.97, "c": 7.685, "beta": 117.33}, "sites": [["Hg", "4e", 0.25, 0.25, 0], ["Hg", "4i", 0.2164, 0, 0.4281], ["P", "4i", 0.141, 0, 0.0858], ["Cl", "4h", 0, 0.2243, 0.5], ["Cl", "4i", 0.3946, 0, 0.7807]], "relaxed_in": "r²SCAN+rVV10", "starting_structure": "a calculated one from the Materials Project"}, "ground_state": {"method": "r²SCAN+rVV10", "program": "dft", "energy_above_hull_meV_per_atom": 0, "magnetic_order": "none"}, "notes_on_the_results": {"notes": ["Of the 16.5 that the ions add to the mean permittivity, 4.00 comes from the vibration at 47 cm⁻¹ (kinetic energy 60% Hg and 39% Cl), 2.98 from that at 75 cm⁻¹ (51% Cl and 47% Hg) and 2.89 from that at 73 cm⁻¹ (71% Cl and 26% Hg). The lowest vibration that adds 0.1 or more is at 30 cm⁻¹ (95% Hg), and adds 2.83. The polar vibrations' mean frequency, weighted by what each adds and taken over inverse squares, is 50 cm⁻¹.", "The lowest optical vibration's kinetic energy is 99% Hg, and the highest one's 100% P.", "The structure's symmetry forbids piezoelectricity."]}, "run_times": {"this_property": ["r²SCAN+rVV10 finite-difference Γ-point phonons with their ground state (10 atoms, 64 k-points): 50 s on 16 vCPUs (AMD EPYC).", "r²SCAN DFPT permittivity and Born charges with their ground state (10 atoms, 64 k-points, further k-points of its own for the field's response): 41 s on 16 vCPUs (AMD EPYC).", "Together these used 24 vCPU-minutes."]}}